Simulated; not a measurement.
{"formula": "BaNiN3", "space_group": "C2/m", "property": "elastic stiffness", "method": {"name": "r²SCAN, from the stresses under strains of about 1% with the atoms relaxed, at 0 K", "program": "dft", "known_error": "In our tests of r²SCAN on semiconductors and insulators without moments, the bulk modulus was typically 6% from the measured one (167 crystals), and the shear modulus 4%, mostly too high (57)."}, "notes": ["The constants are the independent ones, in Voigt's notation, with x along a and y in the plane of a and b.", "The first three moduli are a polycrystal's, as Hill's means of Reuss's and Voigt's bounds, and they give the sound speeds and the Debye temperature. The hydrostatic bulk modulus is a single crystal's, in the limit of zero pressure. The minimum conductivity is Cahill's estimate of what vibrations alone would carry in the same solid fully disordered, at high temperature, and isn't the crystal's.", "An elastically stable crystal can still have unstable vibrations."], "caution": "Some of these results are doubtful; see the notes after them.", "values": {"bulk_modulus_GPa": 36.7, "shear_modulus_GPa": 12.0, "young_modulus_GPa": 32.5, "poisson_ratio": 0.35, "elastically_stable": true, "elastic_constants_GPa": {"C11": 83.7, "C12": 26.8, "C13": 16.0, "C22": 43.6, "C23": 25.4, "C33": 75.4, "C44": 7.0, "C55": 9.6, "C66": 8.0, "C15": -0.9, "C25": -1.5, "C35": 0.8, "C46": 1.4}, "density_g_per_cm3": 4.12, "hydrostatic_bulk_modulus_GPa": 35.7, "bulk_modulus_bounds_GPa": [35.7, 37.7], "shear_modulus_bounds_GPa": [10.1, 13.9], "universal_anisotropy_index": 1.9, "bulk_over_shear_modulus": 3.05, "young_moduli_along_x_y_z_GPa": [67.2, 29.1, 60.3], "linear_compressibilities_along_x_y_z_per_TPa": [5.69, 15.6, 6.79], "longitudinal_sound_speed_km_per_s": 3.58, "transverse_sound_speed_km_per_s": 1.71, "mean_sound_speed_km_per_s": 1.92, "debye_temperature_K": 214, "minimum_lattice_thermal_conductivity_W_per_m_K": 0.54}, "structure": {"cell": {"a": 11.519, "b": 4.411, "c": 7.71, "beta": 101.69}, "sites": [["Ba", "4i", 0.1726, 0, 0.2976], ["Ni", "4i", 0.4647, 0, 0.3572], ["N", "4i", 0.3549, 0, 0.9935], ["N", "4i", 0.3755, 0, 0.5303], ["N", "4i", 0.4014, 0, 0.1404]], "relaxed_in": "r²SCAN", "starting_structure": "a calculated one from the Alexandria database"}, "ground_state": {"method": "r²SCAN", "program": "dft", "energy_above_hull_meV_per_atom": 55, "magnetic_order": "none"}, "notes_on_the_results": {"notes": ["The crystal is so anisotropic that its polycrystal's shear modulus, and what follows from that, is only a rough guide.", "The remaining notes are on the crystal's structure and ground state.", "At its size, the gap in r²SCAN is typically 20 to 40% too narrow, by our tests, and can be under half the real one."]}, "run_times": {"this_property": ["r²SCAN relaxation in a fixed cell for the elastic constants, 9 runs (10 atoms, 288 k-points): from 15 s (3 steps) to 36 s (5 steps) on 16 vCPUs (AMD EPYC), summing to 3.9 min.", "r²SCAN single point for the elastic constants (10 atoms, 288 k-points): 21 s on 4 vCPUs (AMD EPYC).", "Together these used 64 vCPU-minutes."]}}